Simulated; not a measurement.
{"formula": "Sr3PoSe2", "space_group": "P-3m1", "property": "effective masses", "method": {"name": "r²SCAN+rVV10 without spin–orbit coupling or phonons, as the bare bands' conductivity masses, averaged over each edge's carriers at 300 K", "program": "The DFT code and BoltzTraP2 26.3.1", "known_error": "Without spin–orbit coupling, masses in compounds of Tl, Pb, Bi, Po or At can be far off, and in our tests on two lead chalcogenides were about four times the measured ones or more."}, "notes": ["A carrier's mass is the harmonic mean over directions.", "The distance to the next band is the least at one k-point, among the states within 0.1 eV of the edge.", "Spin–orbit coupling on its heavy atoms can change the masses markedly.", "Spin–orbit coupling splits a degenerate valence top, and can make the holes' density-of-states mass lighter.", "The remaining notes are on the crystal's structure and ground state.", "Nearly all the compounds of Po from which the hull is built are copies of like elements' compounds, so a missing competing phase is likelier than usual.", "Without spin–orbit coupling, the gap in r²SCAN+rVV10 of a compound of Pb, Bi or Po can be far wider than the real one, as it is in PbTe and Bi₂Te₃.", "With spin–orbit coupling a gap in r²SCAN+rVV10 is usually too narrow, so it needn't be nearer the real one than the gap without."], "values": {"electron_mass_mₑ": 0.39, "electron_masses_by_direction_mₑ": {"in the ab plane": 0.38, "along c": 0.4}, "electron_density_of_states_mass_mₑ": 0.97, "effective_density_of_conduction_states_at_300_K_per_cm3": 2.4e+19, "conduction_bottom_at": "M", "distance_to_the_next_conduction_band_eV": 1.41, "hole_mass_mₑ": 0.89, "hole_masses_by_direction_mₑ": {"in the ab plane": 0.65, "along c": 3.1}, "hole_density_of_states_mass_mₑ": 1.5, "effective_density_of_valence_states_at_300_K_per_cm3": 4.6e+19, "valence_top_at": "Γ", "distance_to_the_next_valence_band_eV": 0.0}, "structure": {"cell": {"a": 4.539, "c": 11.173}, "sites": [["Sr", "1a", 0, 0, 0], ["Sr", "2d", "1/3", "2/3", 0.3147], ["Po", "1b", 0, 0, 0.5], ["Se", "2d", "1/3", "2/3", 0.8424]], "relaxed_in": "r²SCAN+rVV10", "starting_structure": "a guess, made by putting other elements into another crystal's structure, with its cell estimated from like compounds, by learned potentials and a fit to DFT's volumes"}, "ground_state": {"method": "r²SCAN+rVV10", "program": "dft", "energy_above_hull_meV_per_atom": 25, "magnetic_order": "none"}, "notes_on_the_results": {"notes": ["Two bands meet at the valence top, to within 5 meV."]}, "run_times": {"this_property": ["r²SCAN+rVV10 single point with band energies (6 atoms, 50 k-points, bands at 31 k-points): 18 s on 4 vCPUs (Intel Xeon).", "r²SCAN+rVV10 single point with band energies, 5 runs (6 atoms, 50 k-points): from 5 s (bands at 163 k-points) to 25 s (bands at 257 k-points) on 16 vCPUs, summing to 63 s.", "BoltzTraP2, band interpolation and Boltzmann transport (6 atoms, 3 bands, 665 irreducible k-points): 22 s on 4 vCPUs (AMD EPYC).", "Together these used 19 vCPU-minutes."]}}